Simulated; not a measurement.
{"formula": "Ge3TeSe2", "space_group": "Cmc2_1", "property": "Bader charges", "method": {"name": "r²SCAN+rVV10, with Bader's analysis of the density", "program": "our DFT code", "known_error": "In our tests on over 100 crystals, our DFT code's and VASP's mean charges of an element differed by 0.01 e in the median, and by about 0.3 e at most, in perchlorates, where our DFT code's match a calculation with all the electrons."}, "notes": ["A Bader charge is not an oxidation state: in a salt it's usually smaller, and in an alloy it also counts how the atoms share the space.", "Our own script averages the atoms' charges, and gives any maximum of the density on a bond between two like atoms of a non-metal or metalloid to those atoms.", "The values leave out spin–orbit coupling."], "caution": "The crystal's structure or ground state is in some doubt; see the notes after the results.", "structure": {"cell": {"a": 11.154, "b": 11.047, "c": 5.984}, "sites": [["Ge", "4a", 0, 0.18, 0], ["Ge", "8b", 0.174, 0.3274, 0.4691], ["Te", "4a", 0, 0.1556, 0.5239], ["Se", "8b", 0.1665, 0.3332, 0.0278]], "relaxed_in": "r²SCAN+rVV10", "starting_structure": "a calculated one from the Alexandria database"}, "values": {"mean_charges_e": {"Ge": 0.58, "Te": -0.39, "Se": -0.68}, "mean_basin_volumes_Å3": {"Ge": 25.4, "Te": 39.6, "Se": 33.1}}, "ground_state": {"method": "r²SCAN+rVV10", "program": "our DFT code", "energy_above_hull_meV_per_atom": 149, "magnetic_order": "none"}, "notes_on_the_results": {"notes": ["The remaining notes are on the crystal's structure and ground state.", "Another structure of this formula, one from OQMD in space group P3m1, lies 94 meV per atom below the crystal.", "In r²SCAN+rVV10, a gap as narrow as this crystal's is often half the real one, or less."]}, "run_times": {"this_property": ["Our DFT code, r²SCAN+rVV10 single point with Bader charges (12 atoms, 120 k-points): 47 s on 4 vCPUs (AMD EPYC)."]}}